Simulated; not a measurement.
{"formula": "Ba2Pt2In3Sn", "space_group": "Cm", "property": "electric field gradients and quadrupole couplings", "method": {"name": "r²SCAN", "program": "dft", "known_error": "These runs use's own PAW data, which differ from the ground state's."}, "notes": ["The gradients are for atoms at rest. Vzz is the tensor's principal value of largest size. A coupling is the size of eQVzz/h, for the isotope's tabulated quadrupole moment Q (Stone, IAEA, INDC(NDS)-0833, 2021). A site's number counts its element's sites in the structure's order.", "Spin–orbit coupling is left out, which can move the gradients at and beside Pt, In and Sn. In our tests it moved some heavy elements' by next to nothing, and Bi's in Bi₂Se₃ by over half."], "caution": "Some of these results are doubtful; see the notes after them.", "values": {"sites": {"Ba1": {"Vzz_1e21_V_per_m2": 12.6, "asymmetry": 0.82, "isotope": "137Ba", "quadrupole_coupling_size_MHz": 71.6, "highest_NQR_line_MHz": 39.6}, "Ba2": {"Vzz_1e21_V_per_m2": 11.0, "asymmetry": 0.93, "isotope": "137Ba", "quadrupole_coupling_size_MHz": 62.9, "highest_NQR_line_MHz": 35.7}, "Pt1": {"Vzz_1e21_V_per_m2": -13.0, "asymmetry": 0.94, "Vzz_axis": "along b"}, "Pt2": {"Vzz_1e21_V_per_m2": 11.6, "asymmetry": 0.17, "Vzz_axis": "at 67° to its shortest bond (to Sn)"}, "In1": {"Vzz_1e21_V_per_m2": 9.18, "asymmetry": 0.37, "isotope": "115In", "quadrupole_coupling_size_MHz": 171, "highest_NQR_line_MHz": 28.3}, "In2": {"Vzz_1e21_V_per_m2": 8.69, "asymmetry": 0.5, "isotope": "115In", "quadrupole_coupling_size_MHz": 162, "highest_NQR_line_MHz": 26.5}, "In3": {"Vzz_1e21_V_per_m2": 8.73, "asymmetry": 0.16, "isotope": "115In", "quadrupole_coupling_size_MHz": 163, "highest_NQR_line_MHz": 27.1}, "Sn": {"Vzz_1e21_V_per_m2": 9.03, "asymmetry": 0.32}}}, "structure": {"cell": {"a": 12.3, "b": 4.498, "c": 7.901, "beta": 89.92}, "sites": [["Ba", "2a", 0, 0, 0], ["Ba", "2a", 0.1015, 0, 0.5028], ["Pt", "2a", 0.2734, 0, 0.9956], ["Pt", "2a", 0.8254, 0, 0.5025], ["In", "2a", 0.3825, 0, 0.305], ["In", "2a", 0.3871, 0, 0.692], ["In", "2a", 0.7161, 0, 0.194], ["Sn", "2a", 0.718, 0, 0.8084]], "relaxed_in": "r²SCAN", "starting_structure": "a calculated one from the Open Quantum Materials Database"}, "ground_state": {"method": "r²SCAN", "program": "dft", "energy_above_hull_meV_per_atom": 14, "magnetic_order": "none"}, "notes_on_the_results": {"notes": ["By Löwdin's projections in the DFT code, Pt1's d orbitals hold 9.09 electrons, and dxy + dx²−y² − (dxz + dyz)/2 − dz² is +0.03, with z along the axis of Vzz; Pt2's d orbitals hold 9.11 electrons, and dxy + dx²−y² − (dxz + dyz)/2 − dz² is −0.08, with z along the axis of Vzz. These counts move charge from anions to cations, so they compare only between sites with like neighbours, and to about 0.03 electron. A positive imbalance makes Vzz more positive, but uneven p orbitals, which aren't counted, often outweigh it.", "The gradient at Pt1 and Pt2 is what is left of large parts that cancel.", "At Ba1, Ba2, In1, In2, In3 and Sn, a coarser mesh of k-points may change the gradient by up to a quarter, or by 0.04 × 10²¹ V/m² where it is small.", "We haven't compared a gradient at Pt1 and Pt2 with measurement, so the known error doesn't cover it.", "Where the asymmetry is near 1, Vzz's sign and axis say little."]}, "run_times": {"this_property": ["r²SCAN single point with electric field gradients (8 atoms, 1,920 k-points): 87 s on 16 vCPUs (Intel Xeon).", "r²SCAN single point with electric field gradients on a coarser k-mesh as a check (8 atoms, 864 k-points): 93 s on 4 vCPUs (Intel Xeon).", "r²SCAN single point (8 atoms, 384 k-points): 20 s on 16 vCPUs (AMD EPYC).", "Together these used 35 vCPU-minutes."]}}